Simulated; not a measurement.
{"formula": "AgIn2AsTe2", "space_group": "I-4m2", "property": "Pockels effect", "method": {"name": "r²SCAN perturbation theory for χ⁽²⁾, the Raman tensors and the Born charges, and r²SCAN+rVV10 finite displacements for the vibrations at Γ, in a clamped cell at 0 K and at low optical frequency", "program": "The DFT code, with our own scripts for combining those by Veithen, Gonze and Ghosez's formula", "known_error": "The error of these figures isn't known, since our tests against measurement counted no such run."}, "notes": ["The remaining notes are on the crystal's structure and ground state.", "r²SCAN+rVV10 puts Cu's and Ag's filled d levels too high, so such a compound's gap is typically 0.6 to 1.1 eV too narrow, and can close.", "With spin–orbit coupling a gap in r²SCAN+rVV10 is usually too narrow, so it needn't be nearer the real one than the gap without."], "caution": "Some of these results are doubtful; see the notes after them.", "structure": {"cell": {"a": 4.424, "c": 19.355}, "sites": [["Ag", "2a", 0, 0, 0], ["In", "4e", 0, 0, 0.326], ["As", "2c", 0, 0.5, 0.25], ["Te", "4f", 0, 0.5, 0.585]], "relaxed_in": "r²SCAN+rVV10", "starting_structure": "a calculated one, made by putting other elements into a structure from the Materials Project or the Crystallography Open Database and relaxing it with the learned potential PET-OMat"}, "values": {"largest_r_pm_per_V": null, "largest_n3r_pm_per_V": null, "largest_n3r_over_the_permittivity_along_the_field_pm_per_V": null}, "ground_state": {"method": "r²SCAN+rVV10", "program": "dft", "energy_above_hull_meV_per_atom": 12, "magnetic_order": "none"}, "notes_on_the_results": {"notes": ["This run failed a check, so its figures are only in these notes, as calculated, and aren't given as values. In r²SCAN+rVV10 the gap is only 0.12 eV, under our limit of 0.3 eV, below which a response of third order may be far off. In r²SCAN+rVV10 the least direct gap is only 0.12 eV, under our limit of 0.7 eV, below which a response of third order depends strongly on the gap, and may not be converged. In r²SCAN+rVV10 the least direct gap is only 0.12 eV, under our limit of 0.3 eV, below which the response to a field may not be converged.", "The electrons' response keeps r²SCAN's own gap, which is about 0.1 eV on its k-mesh, though a mesh can miss the band edges. The cell is clamped, as above its acoustic resonances, so the part that a piezoelectric strain adds is left out.", "r in pm/V, with its electrons' and its ions' parts in brackets, and x, y and z along a, b and c: r₁₃ = −6.83 (−5.86, −0.97), r₅₁ = −4.48 (−6.37, +1.89), and symmetry gives the rest.", "The largest coefficient for any polarisation of the light and direction of the field is 6.83 pm/V, for light polarised along a and a field along c. The clamped permittivity along that field is 13.5.", "Of that coefficient, taken as positive, the electrons give +5.86 pm/V and the ions +0.97. The ions' largest parts come from the vibrations at 150 cm⁻¹ (+0.49 pm/V, with its kinetic energy 60% on Te, 16% on As and 15% on In), 208 cm⁻¹ (+0.37 pm/V, with 62% on As and 36% on In) and 103 cm⁻¹ (+0.11 pm/V, with 74% on Ag, 15% on In and 11% on As).", "The electrons' refractive index n at low frequency is 3.550 for light polarised across c and 3.405 along it. A field E changes the refractive index n by −n³rE/2.", "The product n³r reaches 305 pm/V, for about the same light and field as r.", "The ratio of n³r to the clamped permittivity along the field reaches 22.7 pm/V, for about the same light and field as r.", "Spin–orbit coupling, which this response leaves out, closes the crystal's calculated gap, and if it closes the real one these values don't hold."]}, "run_times": {"this_property": ["r²SCAN DFPT Raman tensors and χ⁽²⁾ with their ground state (6 atoms, 5×5×5 k-mesh, 11×11×11 k-mesh for the density and further k-points of its own for the field's response): 16 min on 16 vCPUs (AMD EPYC).", "r²SCAN+rVV10 finite-difference Γ-point phonons with their ground state (6 atoms, 243 k-points): 61 s on 16 vCPUs (AMD EPYC).", "r²SCAN DFPT permittivity and Born charges with their ground state (6 atoms, 243 k-points, 3,087-point k-mesh for the density and further k-points of its own for the field's response): 55 s on 16 vCPUs (AMD EPYC).", "Together these used 4.8 vCPU-hours."]}}